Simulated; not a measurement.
{"material": "amorphous Ti₆₁La₃₉ oxide", "nominal_atomic_percent": {"La": 13.9, "O": 64.35, "Ti": 21.75}, "how_its_cells_were_made": "The learned potential PET-MAD-S 1.6 cooled 6 melts of about 101 atoms (starting temperature 3500 to 3900 K) at 77 to 230 K/ps, with its pressure corrected to DFT's, to 45% of their starting temperature, and then to 300 K in a few ps. VASP, in r²SCAN+rVV10 without spin, then relaxed each glass's atoms and volume at 0 K. Springs kept the hot anions from pairing. So fast a quench leaves more disorder than a real glass has, and the composition may really crystallise or unmix.", "cells": 6, "density": {"method": "The volume that VASP's r²SCAN+rVV10 gave after the learned potential's quench.", "known_error": "It was 4% from the measured density (root mean square) in 45 oxide glasses and dense films.", "g_per_cm3": 5.06}, "thermal_conductivity": {"method": "Calculated by the harmonic theory of Allen and Feldman, in r²SCAN+rVV10 without spin, by our plane-wave PAW DFT code. That relaxed each cell's atoms again at its volume, to 0.003 eV/Å, and found its force constants by perturbation theory, at 500 eV and Γ. They were interpolated to 4×4×4 wavevectors, with the long-ranged forces of the Born charges. A mode's diffusivity sums its couplings to the others by the heat flux, and we gave that sum's delta function a Gaussian's standard deviation of 1.1 meV, which is four spacings of the lower half of the modes. The modes have Bose–Einstein statistics, and the structure is frozen at every temperature. Anharmonicity, the long free paths of sound waves, any electrons' heat and a film's interfaces are left out.", "known_error": "It usually reads low, and it failed its check on films. For about 55 bulk oxide glasses at room temperature, it gave a median 0.8 of the measured value, and 0.65 to 1.1 for eight in ten. About a quarter of those were measured as diffusivities, which we multiplied by our own heat capacities. For 19 oxide and nitride films the median was 0.8 too, but that range was 0.5 to 1.6, and it predicted the changes between one laboratory's films no better than assuming none. In–Zn and In–Ga–Zn oxides read 0.45 to 0.75, and no oxide of Hf or Zr could be checked. Other temperatures are nearly unchecked, and the cold values can be much lower still, as Si₃N₄'s was at 100 K.", "numerical_tests": "In tests on three to fourteen oxide cells each, other k-points, a higher cutoff or HSE06 moved the value at 300 K by under 2%. Twice the atoms moved Al₂O₃'s by 2%, and SiO₂'s by −1 ± 8%. VASP's force constants, with our own sum, agreed within 3% in two cells.", "at_300_k_w_per_m_k": 0.861, "its_standard_error_over_the_cells": 0.01, "by_cell_at_300_k_w_per_m_k": {"1": 0.86, "2": 0.834, "3": 0.839, "4": 0.896, "5": 0.893, "6": 0.845}, "thermal_diffusivity_at_300_k_mm2_per_s": 0.357, "by_temperature_w_per_m_k": {"100 K": 0.415, "150 K": 0.584, "200 K": 0.709, "250 K": 0.798, "300 K": 0.861, "400 K": 0.941, "500 K": 0.986, "600 K": 1.01}}, "minimum_thermal_conductivity": {"method": "Cahill and Pohl's formula, for comparison, with the speeds of sound from Voigt's averages of VASP's r²SCAN+rVV10 elastic constants. For those a learned potential proposed how the ions follow a strain.", "known_error": "For about 75 oxides and nitrides, the value at 300 K was a median 1.0 times the measured one, and 0.7 to 1.6 for eight in ten. Such cells' Young's moduli average about a fifth under the measured ones, so the speeds are probably a tenth low.", "longitudinal_and_transverse_speeds_km_per_s": [5.48, 2.79], "at_300_k_w_per_m_k": 0.97, "at_high_temperature_w_per_m_k": 1.1}, "thermodynamics": {"method": "Our harmonic sums over the same r²SCAN+rVV10 modes of our DFT code, at constant volume.", "known_error": "They weren't checked against measurements. They leave out anharmonicity, expansion, the glass transition and the configurational entropy.", "heat_capacity_j_per_g_k": {"100 K": 0.2, "150 K": 0.302, "200 K": 0.379, "250 K": 0.436, "300 K": 0.477, "400 K": 0.529, "500 K": 0.559, "600 K": 0.577}, "vibrational_entropy_at_300_k_j_per_k_and_mole_of_atoms": 20.3, "zero_point_energy_mev_per_atom": 66.6}, "vibrations": {"method": "Our sums over the same harmonic r²SCAN+rVV10 modes and Allen–Feldman diffusivities of our DFT code, with the cells pooled. A participation ratio is 1 where all atoms share a mode's energy equally.", "known_error": "They weren't checked against measurements. In four cells of various glasses, VASP's wavenumbers agreed within about 5 cm⁻¹ (root mean square). So small a cell describes the lowest band poorly, and overstates a localised mode's participation ratio.", "columns": ["per cent of the modes", "their mean diffusivity in mm²/s", "per cent of the conductivity at 300 K", "their mean participation ratio at Γ", "per cent of the infrared intensity at Γ, by the Born charges of every cell"], "by_wavenumber_per_cm": {"0 to 50": [1.8, 0.826, 5.5, 0.15, 0.2], "50 to 100": [7.7, 0.497, 13.9, 0.19, 1.4], "100 to 150": [9.1, 0.402, 13.0, 0.29, 3.1], "150 to 200": [8.7, 0.353, 10.6, 0.44, 5.3], "200 to 250": [9.1, 0.327, 9.9, 0.46, 7.0], "250 to 300": [9.2, 0.32, 9.3, 0.44, 8.2], "300 to 350": [8.5, 0.326, 8.3, 0.43, 10.0], "350 to 400": [7.9, 0.329, 7.3, 0.41, 9.9], "400 to 450": [6.9, 0.3, 5.4, 0.38, 8.4], "450 to 500": [5.9, 0.282, 4.0, 0.33, 7.2], "500 to 550": [5.0, 0.278, 3.1, 0.31, 8.4], "550 to 600": [4.4, 0.294, 2.6, 0.27, 9.8], "600 to 650": [3.8, 0.328, 2.3, 0.29, 7.5], "650 to 700": [3.1, 0.329, 1.7, 0.3, 6.0], "700 to 750": [2.8, 0.305, 1.2, 0.26, 2.9], "750 to 800": [3.0, 0.283, 1.1, 0.2, 2.3], "800 to 850": [2.2, 0.206, 0.5, 0.15, 1.7], "850 to 900": [0.8, 0.139, 0.1, 0.07, 0.8]}}, "dielectric_response": {"method": "Perturbation theory in r²SCAN+rVV10 by our DFT code, on a shifted 2×2×2 mesh, with the ions' part from the harmonic modes at Γ. One soft mode can dominate that part in a cell, so these are medians over every cell.", "known_error": "These weren't themselves checked against measurements. In 356 oxide cells both constants were a median 2% above those of a method in VASP, whose static constant erred by about 25% against measured oxides. That one was 1.6 to 1.8 times too high for five of nine films with much La or Zr, and only 0.4 to 0.6 of the four highest measured constants, those of Nb₂O₅, SrTa₂O₆, LaLuO₃ and a bismuth borate.", "electronic_dielectric_constant": 4.78, "static_dielectric_constant": 28.7, "mean_born_charges_e": {"La": 4.41, "O": -2.54, "Ti": 4.7}}, "notes_on_the_results": {"remarks": ["1 of the 6 melts showed Bragg peaks at first, and ended amorphous only when cooled again, faster."]}, "run_times": ["r²SCAN+rVV10 relaxation, perturbation theory with a field and Allen–Feldman sums in our DFT code, 6 runs (101 atoms): 580 to 766 s each on 16 vCPUs (AMD EPYC)."]}